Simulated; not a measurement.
{"formula": "Cs3In2Br7", "space_group": "I4/mmm", "property": "electric field gradients and quadrupole couplings", "method": {"name": "r²SCAN+rVV10", "program": "dft", "known_error": "In our tests on 74 crystals, 83 quadrupole couplings of various elements lay typically 10% from the measured ones, and within 25% four times in five, though small ones can be far off."}, "notes": ["The gradients are for atoms at rest. Vzz is the tensor's principal value of largest size. A coupling is the size of eQVzz/h, for the isotope's tabulated quadrupole moment Q (Stone, IAEA, INDC(NDS)-0833, 2021). A site's number counts its element's sites in the structure's order.", "Spin–orbit coupling is left out, which can move the gradients at and beside In. In our tests it moved some heavy elements' by next to nothing, and Bi's in Bi₂Se₃ by over half."], "caution": "Some of these results are doubtful; see the notes after them.", "values": {"sites": {"Cs1": {"Vzz_1e21_V_per_m2": 1.16, "asymmetry": 0.0, "isotope": "133Cs", "quadrupole_coupling_size_MHz": 0.097, "highest_NQR_line_MHz": 0.021}, "Cs2": {"Vzz_1e21_V_per_m2": -2.11, "asymmetry": 0.0, "isotope": "133Cs", "quadrupole_coupling_size_MHz": 0.175, "highest_NQR_line_MHz": 0.037}, "In": {"Vzz_1e21_V_per_m2": null}, "Br1": {"Vzz_1e21_V_per_m2": 25.3, "asymmetry": 0.0, "Vzz_axis": "along c (towards a neighbouring In)", "isotope": "79Br", "quadrupole_coupling_size_MHz": 189, "highest_NQR_line_MHz": 94.3}, "Br2": {"Vzz_1e21_V_per_m2": 14.8, "asymmetry": 0.0, "Vzz_axis": "along c (towards a neighbouring In)", "isotope": "79Br", "quadrupole_coupling_size_MHz": 110, "highest_NQR_line_MHz": 55.2}, "Br3": {"Vzz_1e21_V_per_m2": 29.4, "asymmetry": 0.05, "Vzz_axis": "at right angles to c (towards a neighbouring In)", "isotope": "79Br", "quadrupole_coupling_size_MHz": 220, "highest_NQR_line_MHz": 110}}}, "structure": {"cell": {"a": 5.615, "c": 29.085}, "sites": [["Cs", "2a", 0, 0, 0], ["Cs", "4e", 0, 0, 0.181], ["In", "4e", 0, 0, 0.401], ["Br", "2b", 0, 0, 0.5], ["Br", "4e", 0, 0, 0.3033], ["Br", "8g", 0, 0.5, 0.096]], "relaxed_in": "r²SCAN+rVV10", "starting_structure": "a calculated one from the Alexandria database"}, "ground_state": {"method": "r²SCAN+rVV10", "program": "dft", "energy_above_hull_meV_per_atom": 43, "magnetic_order": "none"}, "notes_on_the_results": {"notes": ["In 10²¹ V/m², Vzz comes out as −0.27 (asymmetry 0.00) at In. That isn't given as a value, since it changes much with the k-points.", "By Löwdin's projections, Br1's p orbital along the axis of Vzz holds 1.62 electrons, and the two across it 1.88 each on average; Br2's p orbital along the axis of Vzz holds 1.70 electrons, and the two across it 1.87 each on average; Br3's p orbital along the axis of Vzz holds 1.59 electrons, and the two across it 1.87 each on average. These counts move charge from anions to cations, so they compare only between sites with like neighbours, and to about 0.03 electron. In our tests such counts followed large changes of a gradient, but not always those of about 10%.", "At Cs1 and Cs2, a coarser mesh of k-points may change the gradient by up to a quarter, or by 0.04 × 10²¹ V/m² where it is small.", "The remaining notes are on the crystal's structure and ground state.", "In our runs, under 1% of the halogen-rich crystals that began from a measured structure were metals without moments. So the real crystal may distort, split its valences or take moments, and have a gap, though HSE06 seldom opened one in such a metal's own structure."]}, "run_times": {"this_property": ["r²SCAN+rVV10 single point with electric field gradients, 2 runs (12 atoms): 17 s (243 k-points) and 22 s (512 k-points) on 16 vCPUs (Intel Xeon).", "r²SCAN+rVV10 single point (12 atoms, 243 k-points): 7 s on 16 vCPUs (AMD EPYC).", "Together these used 12 vCPU-minutes."]}}